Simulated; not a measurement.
{"formula": "InTi4Se8", "space_group": "R-3m", "property": "Bader charges", "method": {"name": "r²SCAN+rVV10, with Bader's analysis of the density", "program": "our DFT code", "known_error": "In our tests on over 100 crystals, our DFT code's and VASP's mean charges of an element differed by 0.01 e in the median, and by about 0.3 e at most, in perchlorates, where our DFT code's match a calculation with all the electrons."}, "notes": ["A Bader charge is not an oxidation state: in a salt it's usually smaller, and in an alloy it also counts how the atoms share the space.", "Our own script averages the atoms' charges, and gives any maximum of the density on a bond between two like atoms of a non-metal or metalloid to those atoms.", "Electrons between the atoms, as in an electride, count as an atom's unless the density has a maximum there."], "values": {"mean_charges_e": {"In": 0.97, "Ti": 1.67, "Se": -0.96}, "mean_basin_volumes_Å3": {"In": 21.7, "Ti": 9.8, "Se": 31.0}}, "structure": {"cell": {"a": 7.128, "c": 21.176}, "sites": [["In", "3a", 0, 0, 0], ["Ti", "3b", 0, 0, 0.5], ["Ti", "9d", 0.5, 0, 0.5], ["Se", "6c", 0, 0, 0.2385], ["Se", "18h", 0.166, 0.834, 0.5725]], "relaxed_in": "r²SCAN+rVV10", "starting_structure": "a calculated one from the Alexandria database"}, "ground_state": {"method": "r²SCAN+rVV10", "program": "our DFT code", "energy_above_hull_meV_per_atom": 27, "magnetic_order": "none"}, "run_times": {"this_property": ["Our DFT code, r²SCAN+rVV10 single point with Bader charges (13 atoms, 320 k-points): 19 s on 16 vCPUs (AMD EPYC)."]}}